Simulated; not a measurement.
{"formula": "Y6GeTe2Se3", "space_group": "C2/m", "property": "band gap", "method": {"name": "HSE06, without phonons or spin–orbit coupling, but for the values that name the coupling", "program": "dft", "known_error": "In our tests HSE06 closed several narrow gaps, of up to 0.3 eV, and an optical one of 0.75 eV. A zero can also be false where the real crystal has a lower symmetry."}, "notes": ["The calculation keeps the crystal's symmetry, so it could miss a gap that needs orbitals or charges to order, or atoms to pair."], "values": {"band_gap_eV": 0.0, "band_gap_with_spin_orbit_eV": 0.0}, "structure": {"cell": {"a": 7.275, "b": 12.574, "c": 7.18, "beta": 109.62}, "sites": [["Y", "4i", 0.2179, 0, 0.7358], ["Y", "8j", 0.2389, 0.1536, 0.2588], ["Ge", "2a", 0, 0, 0], ["Te", "4g", 0, 0.335, 0], ["Se", "2d", 0, 0.5, 0.5], ["Se", "4h", 0, 0.176, 0.5]], "relaxed_in": "r²SCAN+rVV10", "starting_structure": "a calculated one from the Alexandria database"}, "ground_state": {"method": "r²SCAN+rVV10", "program": "dft", "energy_above_hull_meV_per_atom": 28, "band_gap_eV": 0.0, "band_gap_with_spin_orbit_eV": 0.0, "magnetic_order": "none"}, "notes_on_the_results": {"notes": ["When HSE06 is made self-consistent with spin–orbit coupling, there is still no gap."]}, "run_times": {"this_property": ["HSE06 single point with band energies (12 atoms, 60 k-points, bands at 11 k-points): 44 s on 16 vCPUs (AMD EPYC).", "r²SCAN+SOC single point with band energies (12 atoms, 96 k-points, with a search for the band edges over many further k-points): 28 s on 16 vCPUs (AMD EPYC).", "HSE06+SOC single point with band energies (12 atoms, 60 k-points, bands at 4 k-points): 4.1 min on 32 vCPUs (AMD EPYC).", "r²SCAN single point (12 atoms, 36 k-points): 14 s on 4 vCPUs (AMD EPYC).", "r²SCAN single point (12 atoms, 288 k-points): 18 s on 16 vCPUs (AMD EPYC).", "r²SCAN single point with band energies (12 atoms, 160 k-points, bands at 241 k-points): 21 s on 16 vCPUs (AMD EPYC).", "Together these used 2.7 vCPU-hours."]}}